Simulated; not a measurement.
{"formula": "K2CuMnBr6", "space_group": "I4/m", "property": "refractive index and optical absorption", "method": {"name": "r²SCAN+U+rVV10 by independent particles, moved to HSE06's gap, without excitons, local fields, phonons or spin–orbit coupling", "program": "dft", "known_error": "We have no test on magnets, and in our tests on 54 other crystals with direct gaps over 1.2 eV, it missed the refractive index measured below the gap by 3% on average."}, "notes": ["HSE06 can hold up moments and open a false gap in a compound that is really a metal, as many with one d electron or a mixed valence are.", "The onsets share the error of HSE06's gap. In our tests on 44 magnetic insulators of 3d metals, HSE06 missed the measured gap, mostly an edge of absorption, by 0.7 eV on average, and was usually too wide.", "Coordinates of k are in the reciprocal axes of the conventional cell.", "The remaining notes are on the crystal's structure and ground state.", "r²SCAN binds monovalent Cu in halides too weakly against divalent Cu and the metal, by 0.3 to 0.5 eV for each Cu atom in our tests against measurement. So it makes the real CuCl, CuBr and CuI unstable, and halides with less Cu too stable.", "r²SCAN+U+rVV10 can choose the wrong magnetic order, or give one to a crystal that really has none."], "caution": "Some of these results are doubtful; see the notes after them.", "values": {"refractive_index_at_long_wavelengths": 2.28, "electronic_permittivity": 5.19, "refractive_index_at_589_nm": 1.98, "refractive_index_at_589_nm_by_polarisation": {"across c": 2.13, "along c": 1.78}, "birefringence_at_long_wavelengths": 0.405, "birefringence_at_589_nm": 0.356, "abbe_number": null, "onset_of_direct_absorption_at_1_per_μm_eV": 1.34, "onset_above_band_gap_eV": 0.24, "onset_of_direct_absorption_at_10_per_μm_eV": 1.56, "direct_absorption_at_589_nm_per_μm": 29, "efficiency_of_an_ideal_solar_cell_0.5_μm_thick_by_direct_absorption_percent": 25.7}, "structure": {"cell": {"a": 7.042, "c": 11.212}, "sites": [["K", "4d", 0, 0.5, 0.25], ["Cu", "2a", 0, 0, 0], ["Mn", "2b", 0, 0, 0.5], ["Br", "4e", 0, 0, 0.2686], ["Br", "8h", 0.1774, 0.2983, 0]], "relaxed_in": "r²SCAN+U+rVV10 (U = 1.7 eV on Mn)", "starting_structure": "a calculated one from the Open Quantum Materials Database"}, "ground_state": {"method": "r²SCAN+U+rVV10", "program": "dft", "energy_above_hull_meV_per_atom": 26, "magnetic_order": "ferrimagnetic"}, "notes_on_the_results": {"notes": ["Every transition is moved up by 0.93 eV, which makes the least direct gap 1.34 eV, as in HSE06. The band gap in HSE06 is 1.10 eV, and without phonons nothing is absorbed between the two.", "The transition across r²SCAN+U+rVV10's least direct gap, at a point near k = (0.46, 0, 0.01), is weak: its Kane energy 2|p|²/m is 0.36 eV, as a mean over polarisations (0.55 across c and 0.00 along c). No transition at that point up to 3.0 eV higher has a mean Kane energy of 1 eV.", "Some polarisation reaches 1 per μm at 1.34 eV, and at 1.54 eV all of them do, a spread of 0.20 eV. By axis, it is first reached at 1.34 eV across c and 1.54 eV along c.", "Up to 8 eV, the mean ε₂, smoothed by 0.1 eV, has peaks of 4.8 at 2.1 eV and 2.7 at 5.7 eV.", "Light of 589 nm lies above the direct gap, so the index there is the real part of a complex one, which we haven't tested and which can change fast with the wavelength. The mean index doesn't rise from 656 nm to 486, where it is 2.20 and 1.71, so it has no Abbe number.", "Sunlight (AM1.5G) offers 44.2 mA/cm² above the band gap of 1.10 eV, of which a film 500 nm thick on a mirror, with no reflection at its front, absorbs 34.8 by direct transitions. With only the radiative loss of a perfect absorber with that gap, a film's efficiency would be 25.7%. That is as uncertain as the absorption near the edge.", "The shift exceeds the gap that it corrects, so the strength of the absorption near the edge is uncertain. Where that absorption is strong, the index is uncertain too, even at long wavelengths. In a magnet one shift for all transitions is crude, and those within an ion's own shell, which colour many such crystals, are missing.", "The remaining notes are on the crystal's structure and ground state.", "The crystal's relaxation began in space group C2/m with 10 atoms in the primitive cell, and ended within 0.03 Å of the higher symmetry of space group I4/m.", "The gap depends on the magnetic order: on the k-points of the final runs in r²SCAN+U+rVV10, an order with opposed spins at +5.4 meV per Mn has a gap about 0.3 eV wider than the given order's.", "The crystal has moments on Cu, which has no U, and in our tests on such compounds so narrow a gap in r²SCAN+U+rVV10 was typically a seventh of HSE06's."]}, "run_times": {"this_property": ["HSE06 single point with band energies (10 atoms, 3×3×3 k-mesh, bands at 10 k-points, spin-polarised): 18 s on 16 vCPUs (AMD EPYC).", "r²SCAN+U+rVV10 single point with independent-particle optics (10 atoms, 175 k-points, 104 bands, k·p interpolation between the k-points, spin-polarised): 64 s on 16 vCPUs (Intel Xeon).", "r²SCAN+U+rVV10 single point with independent-particle optics (10 atoms, 175 k-points, 1 k-point for the optics, 19 empty bands, spin-polarised): 49 s on 16 vCPUs (Intel Xeon).", "Together these used 35 vCPU-minutes."]}}